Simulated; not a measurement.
{"formula": "KZnAuTe2", "space_group": "Cmme", "property": "relaxed structure and formation energy", "method": {"name": "r²SCAN+rVV10", "program": "our DFT code"}, "notes": ["A learned potential took the relaxation's first steps, and DFT finished it. No distortion of lower symmetry was looked for, except any that an order of spins or orbitals brings, so the crystal may be unstable against one.", "The values with spin–orbit coupling rest on a further run, with no atom moved. All the others leave it out. In our tests on six compounds, our DFT code and VASP differed by 0.01 eV per atom on average in the coupling's effect on the formation energy.", "The hull is built from a list of measured and predicted phases of these elements, in the same method. Most of those were relaxed by a learned potential and then loosely by DFT, which in a few left the potential's cell as it was.", "In our tests the cohesive energies of 22 transition metals missed by 0.4 eV per atom on average, and a compound carries its elements' errors in proportion.", "The formation energy is relative to bcc K, hcp Zn, fcc Au and trigonal Te.", "Our list of phases has no other structure of this formula, so none was compared.", "The gap in r²SCAN+rVV10 is typically 20 to 30% too narrow, by our tests."], "values": {"formation_energy_eV_per_atom": -0.585, "energy_above_hull_meV_per_atom": 66, "cohesive_energy_eV_per_atom": 2.87, "band_gap_eV": 1.33, "gap_is_direct": false, "least_direct_gap_eV": 1.6, "density_g_per_cm3": 5.89, "volume_Å3_per_atom": 31.38, "magnetic_order": "none", "formation_energy_with_spin_orbit_eV_per_atom": -0.569, "band_gap_with_spin_orbit_eV": 1.25, "least_direct_gap_with_spin_orbit_eV": 1.47, "dimensions_of_bonding": 3, "is_polar": false, "nearest_neighbours_Å": {"Au–Te": 2.6, "Zn–Te": 2.68, "K–Te": 3.68}, "neighbours": {"K": "8 Te (4 at 3.68, 2 at 3.89 and 2 at 4.27 Å) and 2 Au at 3.98 Å [distorted KTe₈ cube]", "Zn": "4 Te at 2.68 Å and 2 Zn at 3.07 Å [ZnTe₄ tetrahedron]", "Au": "2 Te at 2.60 Å (180° apart) and 2 Au at 3.07 Å", "Te": "1 Au at 2.60 Å, 2 Zn at 2.68 Å and 4 K (2 at 3.68, 1 at 3.89 and 1 at 4.27 Å)"}, "shortest_distances_of_other_pairs_Å": {"Zn–Au": 3.87}, "lowest_mixture_of_other_formulas": [{"formula": "KAuTe", "space_group": "P6_3/mmc", "share_of_atoms": 0.6, "formation_energy_eV_per_atom": -0.73, "structure_is_from": "the Materials Project"}, {"formula": "ZnTe", "space_group": "F-43m", "share_of_atoms": 0.4, "formation_energy_eV_per_atom": -0.534, "structure_is_from": "the Materials Project"}], "energy_above_that_mixture_meV_per_atom": 66}, "structure": {"cell": {"a": 6.15, "b": 14.351, "c": 7.111}, "sites": [["K", "4g", 0, 0.25, 0.2574], ["Zn", "4a", 0.25, 0, 0], ["Au", "4d", 0, 0, 0.5], ["Te", "8m", 0, 0.1111, 0.7881]], "relaxed_in": "r²SCAN+rVV10", "before_relaxation": {"source": "a calculated one from the Alexandria database", "space_group": "Cmme", "cell": {"a": 6.364, "b": 14.394, "c": 7.294}, "sites": [["K", "4g", 0, 0.25, 0.2528], ["Zn", "4a", 0.25, 0, 0], ["Au", "4d", 0, 0, 0.5], ["Te", "8m", 0, 0.1089, 0.7891]]}}, "notes_on_the_results": {"notes": ["Through its 4 Te, Zn shares edges with 2 Zn. That count leaves out K and Au.", "No moments survive from a start with parallel spins.", "The band gap is indirect, from Γ to a point near k = (0.31, 1, 0.36). The least direct gap lies at Γ. Here k is in the reciprocal axes of the conventional cell."], "on_the_method": {"known_error": "On compounds with a large volume per atom in our tests, it missed measured formation enthalpies by 0.06 eV per atom and volumes by 1.7% on average. Its competing phases and elements may have used any of our builds. Put on one zero, their energies agreed within 0.13 meV per atom in nine of ten, but about one magnetic run in fifty ended in another state."}}, "run_times": {"relaxation_and_ground_state": ["The learned potential PET-MAD, first guess at the structure, which DFT may not use (10 atoms): 12 s on 4 vCPUs (Intel Xeon).", "Our DFT code, r²SCAN+rVV10 single point, 3 runs (10 atoms): from 10 s (36 k-points, spin-polarised) to 25 s (144 k-points) on 4 vCPUs, summing to 46 s.", "Our DFT code, r²SCAN+rVV10 relaxation (10 atoms, 36 k-points, 6 steps): 26 s on 4 vCPUs (Intel Xeon).", "Our DFT code, r²SCAN+rVV10 single point with band energies, 2 runs (10 atoms, 36 k-points): 8 s (bands at 50 k-points) and 12 s (bands at 49 k-points) on 16 vCPUs (Intel Xeon).", "Our DFT code, r²SCAN+rVV10 single point with band energies, 2 runs (10 atoms, 36 k-points): 13 s (bands at 10 k-points) and 18 s (bands at 15 k-points) on 4 vCPUs (Intel Xeon).", "Our DFT code, r²SCAN+rVV10+SOC single point with band energies (10 atoms, 24 k-points, bands at 11 k-points): 15 s on 16 vCPUs (Intel Xeon).", "Together these used 17 vCPU-minutes."]}}